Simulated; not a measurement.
{"formula": "LiSrGdSe3", "space_group": "C2/m", "property": "magnetic ground state among collinear orders", "method": {"name": "r²SCAN+rVV10", "program": "dft", "known_error": "On compounds whose moments are Gd's in our tests, it told rightly whether a magnet has a net moment or is an antiferromagnet in 74 of 88, and gave a net moment to 14 of the 68 antiferromagnets. Its competing phases and elements may have used any of our builds. Put on one zero, their energies agreed within 0.13 meV per atom in nine of ten, but about one magnetic run in fifty ended in another state."}, "notes": ["The moments are spins alone, and a site's is that within a sphere whose radius is about 0.4 of its atom's shortest bond.", "The gap in r²SCAN+rVV10 is typically 20 to 30% too narrow, by our tests."], "caution": "Some of these results are doubtful; see the notes after them.", "structure": {"cell": {"a": 17.749, "b": 4.133, "c": 8.638, "beta": 104.27}, "sites": [["Li", "4i", 0.0022, 0, 0.7005], ["Sr", "4i", 0.3667, 0, 0.9344], ["Gd", "4i", 0.3339, 0, 0.4105], ["Se", "2a", 0, 0, 0], ["Se", "2d", 0, 0.5, 0.5], ["Se", "4i", 0.1666, 0, 0.3559], ["Se", "4i", 0.1762, 0, 0.8209]], "relaxed_in": "r²SCAN+rVV10", "starting_structure": "a calculated one from the Open Quantum Materials Database"}, "values": {"magnetic_order": "antiferromagnetic", "kind_of_order_is_decided_in_this_method": true, "net_moment_μB_per_formula_unit": 0.0, "site_moments_μB": {"Gd": [6.98, -6.98]}, "list_of_orders": [{"order": "the ground state's order (spins opposed in none of the Gd–Gd pairs at 4.13 Å, all at 4.22 Å, all at 5.71 Å and all at 7.28 Å)", "energy_meV_per_magnetic_atom": -2.3}, {"order": "spins opposed in all of the Gd–Gd pairs at 4.13 Å, half at 4.22 Å, all at 5.71 Å and half at 7.28 Å", "energy_meV_per_magnetic_atom": -2.2}, {"order": "spins opposed in none of the Gd–Gd pairs at 4.13 Å, all at 4.22 Å, all at 5.71 Å and none at 7.28 Å", "energy_meV_per_magnetic_atom": -2.2}, {"order": "spins opposed in all of the Gd–Gd pairs at 4.13 Å, half at 4.22 Å, none at 5.71 Å and half at 7.28 Å", "energy_meV_per_magnetic_atom": -1.3}, {"order": "parallel spins", "energy_meV_per_magnetic_atom": 0}]}, "ground_state": {"method": "r²SCAN+rVV10", "program": "dft", "energy_above_hull_meV_per_atom": 10}, "notes_on_the_results": {"notes": ["By their coarse meshes of k-points, the list's energies can be several meV off.", "Spins are parallel out to 4.13 Å, and opposed in all of the Gd–Gd pairs at 4.22 Å and in all at 5.71 Å. The spins form alternating (100) layers, 2.9 to 5.7 Å apart. The pairs that Se bridges at over 140° are Gd–Se–Gd at 5.71 Å (180°), all opposed.", "This is the lowest state found from ten collinear starts. The list's distances and energies, per Gd, are from rougher runs with fewer k-points, on the structure relaxed from parallel spins. With the full k-points, and relaxed only where that promised a gain, this state lies 2.2 meV per Gd below parallel spins. Relaxing this order promised next to no gain, so its structure is the one to which the parallel start relaxed. The list leaves out further states, from −1.2 up."]}}